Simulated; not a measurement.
{"formula": "CeYbSe3", "space_group": "Cmcm", "property": "optical response and colour of a metal", "method": {"name": "r²SCAN+rVV10", "program": "dft", "known_error": "In our tests on 21 metals, its reflectance near 633 nm missed the measured one by 4 percentage points in the median, but by 19 to 28 in copper, TiN and AuAl₂, and in an earlier test by 38 in VN."}, "notes": ["The spectrum is that of independent particles, without local fields or spin–orbit coupling. The free electrons' damping isn't calculated, but taken as 0.1 eV. The transitions between bands are smeared by 0.1 eV, and their lifetimes, which would smooth peaks and dips, are left out.", "A reflectance is a flat surface's at normal incidence, and the colour is that of its mirror reflection in daylight. They and ε are means over polarisations. The film is free-standing and has that mean ε, and the sunlight is AM1.5G. The sphere is far smaller than the wavelength, and a value for a range is a mean over photon energy.", "The lowest plasmon is taken as the first energy at which ε₁ rises through zero with an ε₂ under 2, or under 5 if that zero is sharp. The strongest peak of energy loss can lie far higher. Over 8 eV ε₁ often grazes zero, so the plasmon can be many eV wide, and another zero could have counted. Its energy hasn't been tested against measurement.", "The remaining notes are on the crystal's structure and ground state.", "r²SCAN leaves the 4f electron of trivalent Ce at the Fermi level, which can make an insulator a metal. A partly filled 4f shell has several states in r²SCAN, and a calculation can end in one that is up to 0.1 eV per atom above the lowest. r²SCAN binds trivalent Yb too weakly, by about 0.6 eV for each Yb atom beyond its usual error, and divalent YbCl₂ by 0.4, in our tests against measurement. It also puts Yb's filled 4f levels too high, which narrows the gap of a compound of divalent Yb or closes it.", "r²SCAN+rVV10 can give a metal moments that are too large, or that the real one lacks, and can choose the wrong order."], "caution": "The crystal's structure or ground state is in some doubt; see the notes after the results.", "values": {"unscreened_plasma_energy_of_free_electrons_eV": 0.45, "polarisation_of_plasmon_and_onset": "along b", "lowest_plasmon_eV": 16.3, "interband_onset_eV": null, "reflectance_percent": {"450 nm": 25, "550 nm": 26, "633 nm": 28, "650 nm": 28}, "permittivity_at_633_nm": {"ε1": 8.3, "ε2": 4.9}, "interband_ε2": {"0.5 eV": 8.5, "0.75 eV": 3.7, "1 eV": 2.8, "1.25 eV": 3.2, "1.5 eV": 2.8, "2 eV": 4.9, "3 eV": 4.2, "5 eV": 9.3}, "colour_CIELAB": {"L*": 58, "a*": 0, "b*": 2, "C*": 2}, "sunlight_absorbed_by_an_opaque_piece_percent": 74, "daylight_through_a_10_nm_film_percent": 60, "width_of_hyperbolic_range_eV": null, "absorption_of_a_small_sphere_in_water_um2_per_um3": {"400 to 700 nm": 7.8, "700 to 1350 nm": 2.8}, "mean_interband_ε2_from_800_to_2500_nm": 3.5}, "structure": {"cell": {"a": 4.026, "b": 13.192, "c": 9.843}, "sites": [["Ce", "4c", 0, 0.2508, 0.25], ["Yb", "4a", 0, 0, 0], ["Se", "4c", 0, 0.9083, 0.25], ["Se", "8f", 0, 0.3548, 0.5666]], "relaxed_in": "r²SCAN+rVV10", "starting_structure": "a measured one from the Crystallography Open Database"}, "ground_state": {"method": "r²SCAN+rVV10", "program": "dft", "energy_above_hull_meV_per_atom": 11, "magnetic_order": "antiferromagnetic"}, "notes_on_the_results": {"notes": ["The free electrons' plasma energy is 0.45 eV (0.3 along a, 0.6 along b and 0.4 along c). The plasmon is given for light polarised along b, where the crystal conducts best. That polarisation's ε₁ first rises through zero at 0.21 eV, but with an ε₂ of 7.0 that is too damped to count as a plasmon. The lowest zero that is sharp, or has little loss, is the plasmon at 16.30 eV.", "Up to 8 eV, the mean ε₂ of the transitions between bands has local peaks of 4.9 at 2.0 eV and 10 at 5.8 eV. For light polarised along b, the ε₂ of the transitions between bands is already over 1 at 0.3 eV, the lowest energy that is looked at, so no onset is given. A clear window, in which it stays under 1 just above the plasmon, is looked for only where the plasmon lies under 5 eV.", "At 633 nm, depending on the polarisation, the reflectance runs from 27 to 29%, a contrast of 2 points.", "The absorption of a small sphere of it in water has no strong, clear peak between 0.5 and 5 eV, but rises to 30 μm² per μm³ by 5 eV. The sphere's plasmon needs ε₁ near −3.5 and a small ε₂.", "From 6.16 eV to 6.27 eV, ε₁ is negative for one polarisation and positive for another. But to count as hyperbolic it has to be larger in size than ε₂ in both, and no such range is 0.05 eV wide. Within that stretch it comes nearest at 6.20 eV, where ε is 0.41 + 9.4i along a, 0.29 + 8.9i along b and −0.51 + 9.6i along c.", "These are the figures of the magnetic order that is given, and can change much with that order. The plasma energy and colour can be far off if the moments are false. Correlation, which makes the electrons of a narrow f band heavier, is left out, so the real plasma energies are probably lower. Its magnetic order, with its orbitals, has less symmetry than the structure, and so adds to any difference between polarisations. Domains, or warmth, would average that part out. r²SCAN+rVV10 misplaces the f levels of Ce and Yb, so the transitions from or to them are unreliable.", "The order of its spins splits polarisations that the structure makes alike, so its contrast between polarisations and any hyperbolic range may owe something to that order, and aren't given as values.", "The remaining notes are on the crystal's structure and ground state.", "One compound that might be among its lowest competing phases, Ce₄Yb₁₁Se₂₂ (from the Materials Project, space group C2/m, with 37 atoms in its primitive cell), went uncalculated, so the energy above the hull may be too low.", "In its magnetic order, a distortion strains the crystal by up to 0.2% and shifts atoms by up to 0.02 Å, which is averaged out in the structure that is given.", "With an open 4f shell on Yb, the crystal may really have a gap: in our tests r²SCAN left none in NaYbS₂, to which HSE06 gave 2.2 eV.", "A further run with spin–orbit coupling ended with markedly other moments than the ground state's, which may or may not be the coupling's doing."]}, "run_times": {"this_property": ["r²SCAN+rVV10 single point with independent-particle optics, with its SCF unconverged, 2 runs (20 atoms, 200 k-points, 211 empty bands, spin-polarised): 14 to 28 min each on 16 vCPUs (AMD EPYC).", "r²SCAN+rVV10 single point with independent-particle optics (20 atoms, 200 k-points, 211 empty bands, spin-polarised): 4.3 h on 32 vCPUs (Intel Xeon).", "Together these used 148 vCPU-hours."]}}